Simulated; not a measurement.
{"formula": "CuSn(BO3)2", "space_group": "P-1", "property": "a calculation that gave no result", "of": {"calculation": "magnetocrystalline anisotropy", "settings": {"functional": "r2SCAN", "self-consistent": false}}, "method": {"name": "magnetocrystalline anisotropy, for the crystal as relaxed in r²SCAN+U (U = 3 eV on Cu)", "program": "dft"}, "notes": ["The remaining notes are on the crystal's structure and ground state.", "In our tests on ten oxides and oxychlorides of divalent Cu, the gap in r²SCAN with a U missed measured ones by 0.4 eV on average, and was from 1.0 too narrow to 0.4 too wide.", "r²SCAN+U can choose the wrong magnetic order, or give one to a crystal that really has none.", "With a U, an order of the d orbitals can distort a crystal far more than it really does."], "structure": {"cell": {"a": 4.665, "b": 4.695, "c": 5.515, "alpha": 89.08, "beta": 67.24, "gamma": 62.21}, "sites": [["Cu", "1a", 0, 0, 0], ["Sn", "1g", 0, 0.5, 0.5], ["B", "2i", 0.4792, 0.7734, 0.2541], ["O", "2i", 0.1997, 0.0602, 0.2467], ["O", "2i", 0.2213, 0.2301, 0.7488], ["O", "2i", 0.462, 0.4919, 0.2674]], "relaxed_in": "r²SCAN+U (U = 3 eV on Cu)", "starting_structure": "a calculated one from the Open Quantum Materials Database"}, "ground_state": {"method": "r²SCAN+U", "program": "dft", "energy_above_hull_meV_per_atom": 42, "magnetic_order": "antiferromagnetic"}, "notes_on_the_results": {"notes": ["The anisotropy is not settled, since second variation couldn't be solved, and self-consistent runs alone aren't made for an order of so low a symmetry. The finest k-mesh has 60 points, with a smearing of 0.05 eV.", "The remaining notes are on the crystal's structure and ground state.", "The crystal's relaxation began in space group R-3 with 10 atoms in the primitive cell, and didn't keep that symmetry."]}, "run_times": {"this_calculation": ["r²SCAN single point with force-theorem magnetic anisotropy, stopped by an error (20 atoms, 60 k-points, spin-polarised): 48 s on 16 vCPUs (Intel Xeon).", "r²SCAN single point (20 atoms, 60 k-points, spin-polarised): 15 s on 16 vCPUs (Intel Xeon).", "pymatgen, Ewald sums of magnetic dipoles: 1 s on 4 vCPUs (AMD EPYC).", "Together these used 17 vCPU-minutes."]}}